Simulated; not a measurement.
{"formula": "In2Se3", "space_group": "I4_1md", "property": "Pockels effect", "method": {"name": "r²SCAN perturbation theory for χ⁽²⁾, the Raman tensors and the Born charges, and r²SCAN+rVV10 finite displacements for the vibrations at Γ, in a clamped cell at 0 K and at low optical frequency", "program": "The DFT code, with our own scripts for combining those by Veithen, Gonze and Ghosez's formula", "known_error": "In our tests on ten bulk crystals with gaps over 1.5 eV in r²SCAN, a main entry was typically 16% from the measured one and 0.6 to 1.3 times it, but three or four times off against films of AlN and GaN, and other entries were rougher."}, "notes": ["r is in Voigt's notation, with x, y and z along a, b and c. Symmetry gives the entries that aren't listed, and all change sign in the inverted crystal.", "Each largest value is over all polarisations of the light and directions of the field. The field's sense, which isn't given, is the one that makes r positive, and its parts' signs follow that.", "A field E changes the refractive index n by −n³rE/2.", "The remaining notes are on the crystal's structure and ground state.", "The gap in r²SCAN+rVV10 is typically 20 to 30% too narrow, by our tests."], "caution": "The crystal's structure or ground state is in some doubt; see the notes after the results.", "structure": {"cell": {"a": 7.512, "c": 11.767}, "sites": [["In", "8b", 0, 0.2358, 0], ["Se", "4a", 0, 0, 0.616], ["Se", "8b", 0, 0.2417, 0.2204]], "relaxed_in": "r²SCAN+rVV10", "starting_structure": "a calculated one from the Alexandria database"}, "values": {"largest_r_pm_per_V": 2.51, "largest_n3r_pm_per_V": 28.5, "largest_n3r_over_the_permittivity_along_the_field_pm_per_V": 3.99, "of_the_largest_r": {"light_polarised": "along c", "field": "along c", "electrons_part_pm_per_V": 1.94, "ions_part_pm_per_V": 0.57, "clamped_permittivity_along_the_field": 7.15, "vibrations_that_give_most": [{"frequency_cm-1": 97, "part_pm_per_V": 1.0, "kinetic_energy": "57% on In and 43% on Se"}, {"frequency_cm-1": 168, "part_pm_per_V": -0.79, "kinetic_energy": "96% on Se"}, {"frequency_cm-1": 195, "part_pm_per_V": 0.42, "kinetic_energy": "72% on Se and 28% on In"}]}, "r_pm_per_V": {"r33": -2.51, "r51": -0.63, "r13": 0.49}, "electrons_parts_pm_per_V": {"r33": -1.94, "r51": 0.49, "r13": 0.46}, "ions_parts_pm_per_V": {"r33": -0.57, "r51": -1.12, "r13": 0.03}, "refractive_indices_for_light_polarised": {"across c": 2.316, "along c": 2.247}}, "ground_state": {"method": "r²SCAN+rVV10", "program": "dft", "energy_above_hull_meV_per_atom": 46, "magnetic_order": "none"}, "notes_on_the_results": {"notes": ["The electrons' response keeps r²SCAN's own gap, which is about 1.8 eV on its k-mesh, though a mesh can miss the band edges. The cell is clamped, as above its acoustic resonances, so the part that a piezoelectric strain adds is left out.", "The product n³r is largest for about the same light and field as r.", "The ratio of n³r to the clamped permittivity along the field is largest for about the same light and field as r.", "The remaining notes are on the crystal's structure and ground state.", "The crystal lies 46 meV per atom above another structure of this formula, one built by analogy with a form of In₂S₃, in space group I4_1/amd.", "Another structure of this formula, a measured one (COD 2106380) in space group P6_1, lies 42 meV per atom below the crystal."]}, "run_times": {"this_property": ["r²SCAN DFPT Raman tensors and χ⁽²⁾ with their ground state (10 atoms, 3×3×3 k-mesh, 6×6×6 k-mesh for the density and further k-points of its own for the field's response): 3.4 min on 16 vCPUs (AMD EPYC).", "r²SCAN+rVV10 finite-difference Γ-point phonons with their ground state (10 atoms, 75 k-points): 72 s on 16 vCPUs (AMD EPYC).", "r²SCAN DFPT permittivity and Born charges with their ground state (10 atoms, 75 k-points, further k-points of its own for the field's response): 37 s on 16 vCPUs (AMD EPYC).", "Together these used 84 vCPU-minutes."]}}